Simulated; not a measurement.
{"fragment": "AlH(CH3)2", "formula": "AlC2H7", "covered_by": "F*, 24 in the cell, or 17.5 a nm²", "face": "γ-TiAl(110)", "about": "Part of a network of reactions for the thermal atomic layer deposition of TiAl on itself. The slab was cut from the crystal at rev-vdW-DF2's lattice (a = 2.808, c = 4.064 Å), and is 8.4 Å thick, with its lowest 57% of atoms held and Al outermost. Its indices are those of the usual four-atom cell, whose a is √2 times that one. In rev-vdW-DF2 it had the lowest surface energy, by only 1 to 3%, of 8 endings of 5 low-index faces that aren't polar, each in its smallest cell, at chemical potentials midway between those of the film's equilibria with its two neighbouring solids. In rev-vdW-DF2's tests of this slab with Cl, CO and an adatom, a finer k-mesh than the energies' moved an energy of adsorption by up to 0.02 eV (1.3%), a wider cell (where the site was the same) by 0.02 eV (1.4%), and more held layers by 0.09 eV (6.0%), where the percentages are of those energies' mean size. The film is taken to be this form of the crystal, though it may grow in another, or be amorphous. The clean slab has no moment in rev-vdW-DF2, but r²SCAN+rVV10 has a magnetic state that is 5 meV an atom lower, which isn't used.", "method": "Plane-wave PAW DFT in our DFT code. rev-vdW-DF2 made the structures and vibrations, from starts that learned potentials proposed, and r²SCAN+rVV10, optB88-vdW and RPBE are single points on those structures. optB88-vdW is close kin to rev-vdW-DF2, so their agreement shows little. RPBE has no dispersion, so it binds large fragments too weakly, to the slab and to each other. A star marks what is adsorbed. Energies are electronic, with no zero-point energy unless they say so. PET-MAD ran with D3 dispersion. The slab is Al48Ti36, with its lowest 48 atoms held, in a cell of 1.37 nm² by 27.5 Å, with a dipole correction. Its k-mesh is 2×2 shifted for structures and 3×3 for energies, which are extrapolated from a Gaussian smearing of 0.2 eV. Each energy had a search for lower electronic states. rev-vdW-DF2's also tested for a magnet, and the other methods have spin only where it found one. In a bond or a structure the slab's atoms are marked (s) and the layer's (l), and z is from the slab's highest atom under the layer alone. Atoms count as bonded within 1.22 times the sum of their covalent radii plus 0.1 Å, and hollows of different stacking aren't told apart. Wavenumbers are with the slab held still, so by the reduced mass the stretch of a bond to one of its atoms is too low, by up to about half where that atom is much the lighter. The layer is held still too, so the stretch of a heavy atom's bond to one of its light atoms can be several times too low. The layer's copies are spectators, and whatever the equation names is added to them. Every structure has that same count, which stay whole on the slab but are arranged anew, and its energy is taken against the layer alone, as its own search arranged it, which needn't be the lowest way. What is added can squeeze the spectators into the rest of a small cell, which can cost more than on a wide face at this coverage. Only a metal atom that is added, bare or in a complex, may bond to spectators, and not if one of its ligands is their like. Any other bond to one counts as another species, and so as another step. Whether such a layer would form, or last at a process's temperature, isn't tested here.", "the_layer_alone_in_rev-vdW-DF2": {"copies_by_their_bonds": {"F to 2 Al": 16, "F to 1 Al and 2 Ti": 8}, "copies_under_a_slab_atom": 2, "it_rebuilds_the_face": "It moves atoms of the slab by up to about 1.3 Å."}, "known_errors": ["Against 9 binding energies of H, O and small molecules on Ru, Rh and Ir, derived from measurements, the mean absolute error was 0.33 eV (29% of the mean size) in rev-vdW-DF2, 0.49 (43%) in r²SCAN+rVV10, 0.33 (29%) in optB88-vdW and 0.29 (25%) in RPBE. In rev-vdW-DF2, all of them were too strong. RPBE's error is mostly that of NH₃ and two alkanes, which it binds too weakly or not at all. In rev-vdW-DF2, 7 differences between them of over 0.2 eV (0.61 on average) were 25% off, and 100% had the right sign. So rev-vdW-DF2 missed our pass mark (0.2 eV and 25%, with differences under 50% off and 85% right in sign). Trends between faces are barely tested. No measured case had a halogen, a precursor or a large ligand, or was on Mo or a compound.", "In all 26 whole reactions that were checked against tabulated enthalpies (of metal halides, carbonyls and RuO₄), all four methods put the way from the gaseous precursor to the film too far uphill, by a mean 1.6 to 1.9 eV a molecule (47% to 57% of the mean size). Their spread doesn't show this error, and how it's shared among the steps is unknown.", "That check is of clean faces. Among spectators only two values were checked, water's binding among O on Ru and CO's barrier to burning among O on Rh (with 0.44 of a layer, against the measured 0.5), and the mean absolute error was 0.18 eV (20% of the mean size) in rev-vdW-DF2, 0.33 (37%) in r²SCAN+rVV10, 0.18 (21%) in optB88-vdW and 0.27 (30%) in RPBE. These are too few for a pass.", "A lower arrangement may exist. A fragment that is no step's reactant has seldom had such a start.", "Of 161 random states and tops on covered faces, a search twice as long from another seed found one lower by over 0.1 eV for 29 (18%), by 1.12 eV at most, and only a higher one for 25. It found one for 1 of the 2 that had none.", "In 14 random cases with no spin in the narrower cells, VASP's r²SCAN+rVV10 gave the saddles' heights over their two ends within 0.008 eV of this program's on average (1.0% of their mean size), and 0.04 eV at worst."], "search": "The learned potential PET-MAD relaxed 112 starts, and then 240 changes to the lowest. The starts brought the free molecule down onto the layer or into a hole in it, or took its poses from the clean face, so a lower form may lie behind a barrier. Some were set aside, as one of the slab's atoms left its site (41 starts); it broke up (10 starts); a spectator rose out of contact with the slab (1 start). Another learned potential relaxed the lowest again. DFT relaxed 6 of the proposed structures.", "reaction": "AlH(CH3)2(g) → AlH(CH3)2*", "its_energy_eV": {"covered": {"rev-vdW-DF2": -1.22, "r²SCAN+rVV10": -1.36, "optB88-vdW": -1.39, "RPBE": -0.72, "range": "0.67 eV, 57% of their mean size (0.17 eV without RPBE)", "signs": "agree"}, "clean": {"rev-vdW-DF2": -1.58, "r²SCAN+rVV10": -1.81, "optB88-vdW": -1.5, "RPBE": -0.85}}, "rise_from_the_clean_face_eV": {"rev-vdW-DF2": 0.36, "r²SCAN+rVV10": 0.46, "optB88-vdW": 0.1, "RPBE": 0.13, "range": "0.36 eV, 137% of their mean size (0.36 eV without RPBE)", "signs": "agree"}, "in_rev-vdW-DF2": {"bonded": "H to 1 Al; Al to a spectator's F", "bonded_on_the_clean_face": "Al to 2 Al and 2 Ti; C to 1 Al; H to 1 Al and 1 Ti", "bonds_to_the_slab_Å": {"H10–Al(s)": [1.65]}, "own_bonds_Å": {"Al1–C2": 1.95, "Al1–C6": 1.95, "Al1–H10": 1.8}, "bader_charge_e": 0.13, "bader_charges_e": {"Al1": 2.33, "C2": -0.73, "C6": -0.73}, "work_function_eV": {"the_layer_alone": 4.82, "with_it": 4.28}, "wavenumbers_cm-1": "41 72 81 94 100 139 155 215 315 567 579 615 661 701 721 733 1016 1196 1199 1399 1401 1405 1409 1833 2935 2936 3001 3004 3014 3015", "to_the_nearest_spectators_Å": ["Al1–F(l) 1.82", "H10–F(l) 2.50", "H10–F(l) 2.77"], "structure_Å": "Al1 0.00 0.00 3.16; C2 -1.52 -0.95 3.92; H3 -2.22 -1.29 3.15; H4 -2.08 -0.33 4.63; H5 -1.19 -1.85 4.47; C6 1.53 0.83 4.03; H7 1.21 1.50 4.85; H8 2.20 0.08 4.47; H9 2.13 1.43 3.33; H10 -0.70 1.38 2.25; Al(s) -1.60 1.61 0.90; F(l) 0.58 -0.91 1.71; F(l) -1.61 3.38 1.05; F(l) -0.48 1.79 -0.47"}, "notes": ["AlH(CH3)2* is bound differently on the clean face (Al to 2 Al and 2 Ti; C to 1 Al; H to 1 Al and 1 Ti), so the two faces' values are of unlike states."], "doubts": ["Some of these results are doubtful; see the notes after them."], "notes_on_the_results": {"doubts": ["AlH(CH3)2*, with the layer, moves an atom of the slab by about 1.81 Å, so it doesn't simply lie on the face as that was cut.", "In rev-vdW-DF2 1 of 6 starts of AlH(CH3)2* didn't stay as they were. The lowest of those moved an atom of the surface by 1.9 Å, 0.13 eV above the given state.", "On PET-MAD 21 of 112 starts of AlH(CH3)2* broke up, so it may split where it reaches the slab, as most of those starts put it in a ready hole in the layer. Its state is only the lowest that stayed whole."]}, "run_times": ["a search for a fragment's layers with the learned potential PET-MAD (116 atoms): 7,707 s on 16 vCPUs (AMD EPYC).", "anneals by molecular dynamics, and relaxations with a learned potential, and not DFT (108 atoms): 77 s on one shared H100.", "relaxations with a learned potential, and not DFT, 2 runs (108 to 118 atoms): 1 to 2 s each on one shared H100.", "rev-vdW-DF2 relaxation of a slab in our DFT code, 11 runs (108 to 118 atoms): 86 to 765 s each on 16 vCPUs (AMD EPYC, Intel Xeon).", "rev-vdW-DF2 single point on a slab in our DFT code, with a search for lower electronic states, 4 runs (108 to 118 atoms): 22 to 1,550 s each on 16 vCPUs (AMD EPYC, Intel Xeon).", "a search for a fragment's poses with the learned potential PET-MAD (94 atoms): 965 s on 16 vCPUs (AMD EPYC).", "a search for a fragment's poses among spectators with the learned potential PET-MAD (118 atoms): 2,883 s on 16 vCPUs (AMD EPYC).", "r²SCAN+rVV10 single point on a slab in our DFT code, with a search for lower electronic states, 2 runs (108 to 118 atoms): 435 to 893 s each on 16 vCPUs (Intel Xeon).", "optB88-vdW single point on a slab in our DFT code, with a search for lower electronic states, 2 runs (108 to 118 atoms): 52 to 115 s each on 16 vCPUs (AMD EPYC, Intel Xeon).", "RPBE single point on a slab in our DFT code, with a search for lower electronic states, 2 runs (108 to 118 atoms): 73 to 93 s each on 16 vCPUs (Intel Xeon).", "rev-vdW-DF2 force constants of an adsorbate by finite differences in our DFT code, 2 runs (118 atoms): 907 to 1,635 s each on 16 vCPUs (Intel Xeon)."]}